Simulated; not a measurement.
{"formula": "Y6RuRh5", "space_group": "Cmmm", "property": "surface energy and work function", "of": {"face": "(0 1 0)", "termination": "Y2Rh2, with Y2RuRh at 2.41 Å beneath it as cut"}, "method": {"name": "r²SCAN on a slab", "program": "dft", "known_error": "In our r²SCAN tests, work functions were 0.2 eV too low on average and up to 0.7 (37 faces of 16 crystals), and five elements' mean surface energies within 21% of measurement; compounds' are untested."}, "notes": ["The surface stress is rough: in our test on one face of a metal, it went from 0.8 to 1.9 N/m with the mesh and the thickness.", "The slab is bare and stoichiometric. A learned potential (PET-OMat) chose its cut and starting positions, from which r²SCAN relaxed it. A reconstruction may have been missed, and no other thickness was tried."], "values": {"surface_energy_J_per_m2": 1.45, "work_function_eV": 3.57, "tensile_surface_stress_averaged_over_directions_N_per_m": 1.9, "outer_atoms_move_out_from_slab_middle_A": {"Y": 0.04, "Rh": -0.23}}, "structure": {"cell": {"a": 4.823, "b": 14.459, "c": 6.83}, "sites": [["Y", "4k", 0, 0, 0.2485], ["Y", "8n", 0, 0.3341, 0.2492], ["Ru", "2b", 0.5, 0, 0], ["Rh", "2c", 0.5, 0, 0.5], ["Rh", "4i", 0, 0.1666, 0], ["Rh", "4j", 0, 0.1674, 0.5]], "relaxed_in": "r²SCAN", "starting_structure": "a calculated one from the Alexandria database", "slab": {"atoms": 24, "thickness_A": 14.5, "surface_cell": {"a": 4.82, "b": 6.83, "gamma": 90.0}}}, "ground_state": {"method": "r²SCAN", "program": "dft", "energy_above_hull_meV_per_atom": 0, "magnetic_order": "none"}, "notes_on_the_results": {"notes": ["The cut breaks 24.3 Y–Rh (2.96 Å), 12.1 Rh–Rh (3.39 to 3.41 Å) and 12.1 Y–Y (3.43 Å) bonds per nm², for the two new faces together."]}, "run_times": {"this_property": ["The learned potential PET-OMat, first guess at the structure, which DFT may not use (12 atoms): 7 s on 4 vCPUs (AMD EPYC).", "The learned potential PET-OMat, screening and relaxations of candidate slabs, 3 runs (at most 112 atoms): from 20 s (1 face) to 3.3 min (14 faces) on 16 vCPUs (AMD EPYC), summing to 4.5 min.", "r²SCAN relaxation in a fixed cell, 5 runs (cell with vacuum): from 41 s (24 atoms, 48 k-points, 5 steps) to 5.2 min (72 atoms, 16 k-points, 5 steps) on 16 vCPUs, summing to 14 min.", "r²SCAN single point, 9 runs: from 19 s (12 atoms, 864 k-points) to 8.8 min (72 atoms, 36 k-points, cell with vacuum) on 16 vCPUs, summing to 22 min.", "Together these used 11 vCPU-hours.", "These runs were for 5 cuts of its faces together."]}}